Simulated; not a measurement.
{"series": "One O atom in each repeat of the asymmetric 40.5° boundary (5 -14 3)/(-5 -13 6) (Σ23) of Mo (bcc)", "what_changes": "its site, of which the three lowest are chosen and the rest sampled", "about": "These values are gathered from the members' own records, and the series may have further members that aren't given here. A pair of members is compared in the methods that have both. The methods disagree on it if two put it in opposite orders, each by more than any stated margin, and it's otherwise too close to tell if one is within that margin. Signs are counted likewise. A percentage is null where the mean size is within the margin. Agreement between methods doesn't show that they're right.", "quantities": [{"quantity": "the added specific resistance at 300 K, in fΩ m²", "methods_and_checks": ["Plane-wave DFT, of one flat boundary in a small repeat, which r²SCAN relaxed from learned potentials' proposals. Clean, it has about 0.93 fΩ m² in r²SCAN. A resistance is from the Landauer transmission, and leaves out the perfect crystals' ballistic one. We found no usable measurement of what a known amount of an impurity adds to a boundary's resistance. On elemental metals' clean boundaries this method missed its lab check, as in earlier studies, since real polycrystals resisted up to several times as much. These energies haven't been compared with measurements."], "members": [{"member": "number 1 of a learned potential's 86 sites", "r²SCAN": 0.027, "PBEsol": 0.018, "LAK": 0.035}, {"member": "number 2 of a learned potential's 86 sites", "r²SCAN": 0.052, "PBEsol": 0.047, "LAK": 0.058}, {"member": "number 3 of a learned potential's 86 sites", "r²SCAN": 0.019, "PBEsol": 0.013, "LAK": 0.025}, {"member": "number 8 of a learned potential's 86 sites", "r²SCAN": 0.097, "PBEsol": 0.09, "LAK": 0.1}, {"member": "number 17 of a learned potential's 86 sites", "r²SCAN": 0.047, "PBEsol": 0.046, "LAK": 0.048}, {"member": "number 27 of a learned potential's 86 sites", "r²SCAN": 0.038, "PBEsol": 0.031, "LAK": 0.047}, {"member": "number 36 of a learned potential's 86 sites", "r²SCAN": 0.068, "PBEsol": 0.066, "LAK": 0.072}, {"member": "number 45 of a learned potential's 86 sites", "r²SCAN": 0.033, "PBEsol": 0.027, "LAK": 0.039}, {"member": "number 54 of a learned potential's 86 sites", "r²SCAN": 0.079, "PBEsol": 0.078, "LAK": 0.082}, {"member": "number 63 of a learned potential's 86 sites", "note": "The guest moved by 1.1 Å from the potential's site, and may now be at another of this series.", "r²SCAN": 0.085, "PBEsol": 0.077, "LAK": 0.093}, {"member": "number 73 of a learned potential's 86 sites", "note": "The guest moved by 1.1 Å from the potential's site, and may now be at another of this series.", "r²SCAN": 0.081, "PBEsol": 0.073, "LAK": 0.093}, {"member": "number 82 of a learned potential's 86 sites", "r²SCAN": 0.082, "PBEsol": 0.072, "LAK": 0.093}], "agreement": {"margin": 0.01, "all methods": {"on_each_member's_sign": {"agree": 12, "disagree": 0}, "on_each_pair's_order": {"agree": 48, "disagree": 0, "too_close_to_tell": 18}}, "PBEsol against r²SCAN": {"on_each_member's_sign": {"agree": 12, "disagree": 0}, "on_each_pair's_order": {"agree": 53, "disagree": 0, "too_close_to_tell": 13}, "mean_difference": -0.00583, "mean_absolute_difference_as_percent_of_the_mean_size": 9.9, "mean_absolute_difference_in_changes_between_members_as_percent_of_their_mean_size": 11.3}, "LAK against r²SCAN": {"on_each_member's_sign": {"agree": 12, "disagree": 0}, "on_each_pair's_order": {"agree": 50, "disagree": 0, "too_close_to_tell": 16}, "mean_difference": 0.00642, "mean_absolute_difference_as_percent_of_the_mean_size": 10.9, "mean_absolute_difference_in_changes_between_members_as_percent_of_their_mean_size": 12.7}}}, {"quantity": "the segregation energy from the bulk, in eV for each guest, which favours the boundary if negative", "methods_and_checks": ["Plane-wave DFT, of one flat boundary in a small repeat, which r²SCAN relaxed from learned potentials' proposals. Clean, it has about 0.93 fΩ m² in r²SCAN. A resistance is from the Landauer transmission, and leaves out the perfect crystals' ballistic one. We found no usable measurement of what a known amount of an impurity adds to a boundary's resistance. On elemental metals' clean boundaries this method missed its lab check, as in earlier studies, since real polycrystals resisted up to several times as much. These energies haven't been compared with measurements."], "members": [{"member": "number 1 of a learned potential's 86 sites", "r²SCAN": -2.51, "PBEsol": -2.44, "RPBE": -2.33}, {"member": "number 2 of a learned potential's 86 sites", "r²SCAN": -2.63, "PBEsol": -2.56, "RPBE": -2.45}, {"member": "number 3 of a learned potential's 86 sites", "r²SCAN": -2.46, "PBEsol": -2.45, "RPBE": -2.31}, {"member": "number 8 of a learned potential's 86 sites", "r²SCAN": -2.15, "PBEsol": -2.04, "RPBE": -2.02}, {"member": "number 17 of a learned potential's 86 sites", "r²SCAN": -2.12, "PBEsol": -2.08, "RPBE": -2.0}, {"member": "number 27 of a learned potential's 86 sites", "r²SCAN": -2.01, "PBEsol": -1.96, "RPBE": -1.88}, {"member": "number 36 of a learned potential's 86 sites", "r²SCAN": -1.69, "PBEsol": -1.7, "RPBE": -1.66}, {"member": "number 45 of a learned potential's 86 sites", "r²SCAN": -1.67, "PBEsol": -1.65, "RPBE": -1.65}, {"member": "number 54 of a learned potential's 86 sites", "r²SCAN": -1.17, "PBEsol": -1.26, "RPBE": -1.15}, {"member": "number 63 of a learned potential's 86 sites", "note": "The guest moved by 1.1 Å from the potential's site, and may now be at another of this series.", "r²SCAN": -1.56, "PBEsol": -1.52, "RPBE": -1.52}, {"member": "number 73 of a learned potential's 86 sites", "note": "The guest moved by 1.1 Å from the potential's site, and may now be at another of this series.", "r²SCAN": -1.13, "PBEsol": -1.08, "RPBE": -1.14}, {"member": "number 82 of a learned potential's 86 sites", "r²SCAN": -0.32, "PBEsol": -0.39, "RPBE": -0.33}], "agreement": {"margin": 0.1, "all methods": {"on_each_member's_sign": {"agree": 12, "disagree": 0}, "on_each_pair's_order": {"agree": 61, "disagree": 0, "too_close_to_tell": 5}}, "PBEsol against r²SCAN": {"on_each_member's_sign": {"agree": 12, "disagree": 0}, "on_each_pair's_order": {"agree": 61, "disagree": 0, "too_close_to_tell": 5}, "mean_difference": 0.0242, "mean_absolute_difference_as_percent_of_the_mean_size": 2.9, "mean_absolute_difference_in_changes_between_members_as_percent_of_their_mean_size": 8.4}, "RPBE against r²SCAN": {"on_each_member's_sign": {"agree": 12, "disagree": 0}, "on_each_pair's_order": {"agree": 62, "disagree": 0, "too_close_to_tell": 4}, "mean_difference": 0.0817, "mean_absolute_difference_as_percent_of_the_mean_size": 4.8, "mean_absolute_difference_in_changes_between_members_as_percent_of_their_mean_size": 11.0}}}]}